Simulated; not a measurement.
{"reaction": "LaPh3 → LaPh2 + Ph", "what": "Loss of Ph from triphenyllanthanum as a radical, in the gas", "ligands": {"Ph": "phenyl"}, "about": "Each species is calculated as one uncharged molecule in vacuum, in its lowest form found, whatever its form in a real solid, liquid or vapour. Molecules are chosen to fill series, and some have never been made.", "series": ["Loss of Ph from MPh3 as a radical, in the gas", "Loss of X from LaX3 as a radical, in the gas", "Loss of Ph from LaPhZ2 as a radical, in the gas"], "method": {"program": "The DFT code, in Gaussian basis sets, with all electrons and scalar relativity (X2C).", "structures": "Shapes, conformers and spins were searched with the learned potential OrbMol-v2. The lowest few of each spin were then relaxed in PBE0-D3(BJ), which also gave the harmonic vibrations. That used x2c-TZVPPall on C and H, and the energies' basis on other atoms.", "energies": "Single points on those structures, each with a search for lower electronic states, in x2c-TZVPPall (quadruple zeta from K on) with added diffuse functions, and with no counterpoise correction. Open shells are unrestricted, and so is a singlet where that lowers it. Each species has the spin that is lowest in ωB97M-V, which is the main method. ωB97M(2) is a double hybrid. Its second-order term can fail badly for a partly filled d shell, above all in the first row.", "CCSD(T)": "On restricted Hartree–Fock orbitals, in x2c-TZVPPall, plus MP2's change on going to x2c-QZVPPall with added diffuse functions. Hf to Hg instead have cc-pwCVTZ-PP and cc-pwCVQZ-PP, with core potentials. The valence is correlated, with any shells just under it, and the rest is frozen. It isn't extrapolated to a complete basis.", "thermal_terms": "An ideal gas at 1 bar, of rigid rotors with PBE0-D3(BJ)'s unscaled harmonic vibrations. The entropy of modes under about 100 cm⁻¹ is damped by Grimme's formula. Only one conformer counts, so entropies and free energies of floppy molecules are rough. All the methods share these terms, and the spin–orbit shift.", "charges_and_bond_orders": "Intrinsic charges and spin populations come from the DFT code's own form of intrinsic atomic orbitals, and bond orders are Wiberg–Mayer indices in similar orbitals.", "spin_orbit_coupling": "Its shift is that of self-consistent two-component PBE0, in a triple-zeta basis with spin–orbit core potentials on heavy atoms. A light degenerate radical has its first-order lowering instead, and a free F, Cl or Br atom has its hydride's shift plus that lowering (an atom's from the DFT code's built-in PBE atom)."}, "check_against_measurements": "This reaction counts as unchecked, as the check had too few cases like it. On 30 measured transition metals' bond enthalpies (nearly all to F, Cl or methyl, and none of them to Zr or Hf), ωB97M-V is off by a mean of 18 kJ/mol (4.8%), and passes the marks that were set beforehand.", "check_of_the_search": "Of 139 random reactions that were searched again, with 2.5 times the effort and other random starts, 0 of 263 species and 2 of 32 saddles came out over 4 kJ/mol lower. The largest fall in a barrier was 41 kJ/mol (13%). The reaction enthalpies moved by a mean of 0.1 kJ/mol (0.04%). That leaves out 1 whose repeat hadn't ended.", "products_less_reactants": {"enthalpy_at_298_K_kJ_per_mol": {"ωB97M-V": 334.4, "PBE0-D3(BJ)": 311.7, "r²SCAN-D4": 298.7, "ωB97M(2)": 324.4, "CCSD(T)": 323.8}, "agreement": "The 5 values agree on its sign. They span 36 kJ/mol, or 11% of ωB97M-V's.", "its_parts_kJ_per_mol": {"ωB97M-V electronic energy": 339.3, "spin–orbit shift": 0.1, "PBE0-D3(BJ) zero-point energy": -3.0, "heating to 298 K": -1.9}, "PBE0-D3(BJ)_entropy_at_298_K_J_per_mol_K": 167, "ωB97M-V_Gibbs_energy_at_1_bar_kJ_per_mol": {"298 K": 285, "500 K": 248, "700 K": 212}, "D3(BJ)_dispersion's_part_of_PBE0's_value_kJ_per_mol": 14.2}, "the_broken_bond_in_PBE0-D3(BJ)": {"ligand": "Ph", "distances_Å": {"La–C": 2.446}, "bond_order": 0.78, "relaxed_force_constant_N_per_m": 140, "ligand's_intrinsic_charge_e": -0.37, "ligand's_Bader_charge_e": -0.64, "electronic_energy_to_part_the_unrelaxed_fragments_kJ_per_mol": 342, "their_relaxation_afterwards_kJ_per_mol": {"the rest": -5, "the ligand": -21}}, "ceilings_on_the_rate": {"method": "A rough ceiling, as no path was searched: the equilibrium constant, times the rate at which the two products would rejoin if every collision of hard spheres 5 Å across did so, and at most kT/h. A barrier to rejoining, a change of spin or the need to line up makes the real rate lower, perhaps by powers of ten. It's the forward rate alone, in the high-pressure limit, so a small molecule at a reactor's pressure can be far slower, and a surface far faster. The rates aren't checked against measurements, and an error of 10 kJ/mol changes one 8-fold at 300 °C. The methods share their entropies, whose error can be tenfold too, and isn't in the spread.", "200 °C": {"log10_of_the_rate_per_s": {"ωB97M-V": -18.2, "PBE0-D3(BJ)": -15.7, "r²SCAN-D4": -14.3, "ωB97M(2)": -17.1, "CCSD(T)": -17.1}, "spread_across_methods_in_powers_of_ten": 3.9, "in_ωB97M-V": {"set_by": "the products' parting", "ΔH_kJ_per_mol": 332, "log10_of_the_prefactor_of_exp(−ΔH/RT)_per_s": 18.4}}, "300 °C": {"log10_of_the_rate_per_s": {"ωB97M-V": -11.8, "PBE0-D3(BJ)": -9.7, "r²SCAN-D4": -8.5, "ωB97M(2)": -10.8, "CCSD(T)": -10.8}, "spread_across_methods_in_powers_of_ten": 3.3, "in_ωB97M-V": {"set_by": "the products' parting", "ΔH_kJ_per_mol": 330, "log10_of_the_prefactor_of_exp(−ΔH/RT)_per_s": 18.4}}, "400 °C": {"log10_of_the_rate_per_s": {"ωB97M-V": -7.2, "PBE0-D3(BJ)": -5.4, "r²SCAN-D4": -4.4, "ωB97M(2)": -6.4, "CCSD(T)": -6.4}, "spread_across_methods_in_powers_of_ten": 2.8, "in_ωB97M-V": {"set_by": "the products' parting", "ΔH_kJ_per_mol": 329, "log10_of_the_prefactor_of_exp(−ΔH/RT)_per_s": 18.3}}}, "species": [{"species": "LaPh3", "name": "triphenyllanthanum", "formula": "C18H15La", "spin": "singlet", "starts_relaxed": {"by the learned potential": 40, "by DFT, until clearly higher": 2}, "in_PBE0-D3(BJ)": {"bonds_to_the_centre": [{"ligand": "Ph", "count": 3, "distances_Å": {"La–C": 2.44}, "bond_order": 0.78, "relaxed_force_constant_N_per_m": 140, "ligand's_intrinsic_charge_e": -0.36}], "angles_degrees": {"C–La–C": [113, 115]}, "centre's_charge_e": {"intrinsic": 1.08, "Bader": 1.92}, "dipole_moment_D": 2.36, "highest_filled_level_eV": -6.29, "orbital_gap_eV": 4.77, "zero_point_energy_kJ_per_mol": 700.2, "entropy_at_298_K_J_per_mol_K": 599, "strongest_harmonic_infrared_bands_[cm⁻¹,km/mol]": [[229, 180], [711, 116], [2921, 169], [3186, 90], [3206, 89]], "atoms_Å": "La 0.000 0.000 0.000; C -1.118 -3.330 -1.192; C -1.043 -4.676 -0.870; C -0.294 -5.097 0.225; C 0.381 -4.166 0.995; C 0.287 -2.823 0.645; C -0.451 -2.357 -0.440; H -1.714 -3.035 -2.051; H -1.570 -5.409 -1.470; H -0.237 -6.151 0.472; H 0.971 -4.482 1.848; H 0.858 -2.123 1.286; C -1.731 1.891 -1.230; C -2.596 2.739 -1.917; C -3.756 3.153 -1.288; C -4.032 2.722 0.007; C -3.153 1.879 0.668; C -1.970 1.433 0.065; H -0.806 1.614 -1.771; H -2.367 3.071 -2.924; H -4.448 3.810 -1.801; H -4.944 3.049 0.496; H -3.402 1.561 1.676; C 2.820 0.715 -0.299; C 4.142 1.136 -0.406; C 4.545 1.759 -1.574; C 3.630 1.952 -2.603; C 2.317 1.527 -2.464; C 1.869 0.892 -1.301; H 2.557 0.205 0.647; H 4.847 0.974 0.402; H 5.569 2.094 -1.686; H 3.949 2.442 -3.517; H 1.629 1.699 -3.288"}}, {"species": "LaPh2", "name": "diphenyllanthanum", "formula": "C12H10La", "spin": "doublet", "⟨S²⟩_in_ωB97M-V": 0.751, "starts_relaxed": {"by the learned potential": 32, "by DFT, until clearly higher": 3}, "in_PBE0-D3(BJ)": {"bonds_to_the_centre": [{"ligand": "Ph", "count": 2, "distances_Å": {"La–C": 2.399}, "bond_order": 0.84, "relaxed_force_constant_N_per_m": 152, "ligand's_intrinsic_charge_e": -0.31}], "angles_degrees": {"C–La–C": [111]}, "centre's_charge_e": {"intrinsic": 0.62, "Bader": 1.29}, "centre's_intrinsic_spin_population": 0.98, "dipole_moment_D": 1.42, "highest_filled_level_eV": -3.55, "orbital_gap_eV": 1.98, "zero_point_energy_kJ_per_mol": 466.6, "entropy_at_298_K_J_per_mol_K": 478, "strongest_harmonic_infrared_bands_[cm⁻¹,km/mol]": [[224, 100], [713, 58], [1321, 55], [2915, 106], [3206, 73]], "atoms_Å": "La 0.000 0.000 0.000; C -0.445 2.344 1.577; C -0.658 3.491 2.337; C -1.922 4.055 2.338; C -2.943 3.476 1.588; C -2.703 2.337 0.837; C -1.439 1.739 0.813; H 0.574 1.916 1.626; H 0.143 3.933 2.917; H -2.117 4.946 2.922; H -3.931 3.924 1.597; H -3.517 1.908 0.261; C -0.858 -2.565 -0.927; C -1.257 -3.820 -1.378; C -1.803 -4.704 -0.464; C -1.941 -4.330 0.870; C -1.533 -3.075 1.293; C -0.976 -2.155 0.398; H -0.449 -1.884 -1.698; H -1.147 -4.101 -2.419; H -2.123 -5.688 -0.787; H -2.371 -5.029 1.579; H -1.651 -2.810 2.339"}}, {"species": "Ph", "name": "phenyl radical", "formula": "C6H5", "smiles": "[c]1ccccc1", "spin": "doublet", "⟨S²⟩_in_ωB97M-V": 0.759}], "run_times": ["search over shapes, conformers and spins, with the learned potential OrbMol-v2, 3 runs (11 to 34 atoms): 17 to 245 s each on 4 vCPUs (AMD EPYC).", "PBE0-D3(BJ) relaxations and vibrations, in the DFT code, 2 runs (23 to 34 atoms): 1,301 to 1,444 s each on 16 vCPUs (AMD EPYC, Intel Xeon).", "single points in four functionals, with PBE0's charges and bond orders, in the DFT code, 2 runs (23 to 34 atoms): 402 to 670 s each on 16 vCPUs (AMD EPYC).", "PBE0-D3(BJ) relaxations and vibrations, in the DFT code (11 atoms): 28 s on 4 vCPUs (AMD EPYC).", "single points in four functionals, with PBE0's charges and bond orders, in the DFT code (11 atoms): 41 s on 4 vCPUs (AMD EPYC).", "PBE0 single points without and with spin–orbit coupling, in the DFT code (34 atoms): 42 s on 16 vCPUs (AMD EPYC).", "CCSD(T) in a triple-zeta basis, and MP2 in a quadruple-zeta one, in the DFT code, 2 runs (23 to 34 atoms): 175 to 209 s each on one H200.", "PBE0 single points without and with spin–orbit coupling, in the DFT code (23 atoms): 274 s on 8 vCPUs (AMD EPYC).", "PBE0 single points without and with spin–orbit coupling, in the DFT code (11 atoms): 17 s on 4 vCPUs (AMD EPYC).", "CCSD(T) in a triple-zeta basis, and MP2 in a quadruple-zeta one, in the DFT code (11 atoms): 76 s on 16 vCPUs (AMD EPYC).", "PBE0-D3(BJ) single points of the two unrelaxed fragments, in the DFT code (23 atoms): 41 s on 16 vCPUs (AMD EPYC)."]}